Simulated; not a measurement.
{"formula": "CuSnIrS4", "space_group": "Imma", "property": "Seebeck coefficient against doping and temperature", "of": {"carriers": "electrons"}, "method": {"name": "Boltzmann equation at a constant relaxation time, on r²SCAN's bands with spin–orbit coupling", "program": "The DFT code and BoltzTraP2 26.3.1", "known_error": "In our tests on 18 doped crystals with gaps under 1 eV in r²SCAN, it missed 76 measured coefficients by 24 μV/K in the median, and nine in ten by under 100."}, "notes": ["BoltzTraP2 interpolated the bands from 162 k-points that symmetry leaves distinct, and misses further points near the edges by about 2 meV.", "Each mass is that of one parabolic band with as many electrons and the same conductivity or Seebeck coefficient. Those are of the electrons alone, and count the undoped crystal's own among them.", "The values without an axis are for grains of all orientations side by side.", "While one sign of carrier conducts, the coefficient depends on how the relaxation time changes with energy, and not on its length. The second set of values has scattering in proportion to the density of states, which in doped crystals missed measurements by more, nearly always falling short, and sometimes had the wrong sign.", "Doping only moves the Fermi level in the static crystal's bands, which is crude at 10²¹ per cm³. Phonon drag and polarons are left out, and whether the crystal can be so doped or so heated isn't calculated.", "The remaining notes are on the crystal's structure and ground state.", "r²SCAN puts Cu's and Ag's filled d levels too high, so such a compound's gap is typically 0.6 to 1.1 eV too narrow, and can close."], "caution": "Some of these results are doubtful; see the notes after them.", "values": {"net_doping_per_cm3": [1e+18, 1e+19, 1e+20, 1e+21], "seebeck_coefficient_microvolt_per_K": {"300 K": [-401, -211, -72, -46], "600 K": [-502, -307, -143, -84], "900 K": [-508, -384, -212, -112]}, "seebeck_coefficient_with_scattering_by_density_of_states_microvolt_per_K": {"300 K": [-346, -162, -41, -8], "600 K": [-438, -245, -80, -10], "900 K": [-474, -297, -118, -16]}, "seebeck_coefficient_by_axis_microvolt_per_K": {"a": {"300 K": [-398, -209, -69, -45], "600 K": [-498, -304, -141, -81], "900 K": [-548, -382, -210, -108]}, "b": {"300 K": [-406, -216, -75, -50], "600 K": [-508, -314, -148, -88], "900 K": [-432, -392, -221, -118]}, "c": {"300 K": [-400, -210, -71, -45], "600 K": [-499, -305, -140, -82], "900 K": [-540, -380, -207, -110]}}, "conductivity_over_relaxation_time_1e18_per_ohm_m_s": {"300 K": [0.056, 0.55, 5.0, 47], "600 K": [0.052, 0.51, 4.8, 46], "900 K": [0.06, 0.49, 4.7, 43]}, "conductivity_over_relaxation_time_by_axis_1e18_per_ohm_m_s": {"a": {"300 K": [0.061, 0.6, 5.2, 50], "600 K": [0.056, 0.55, 5.1, 48], "900 K": [0.061, 0.52, 4.9, 44]}, "b": {"300 K": [0.046, 0.46, 4.4, 47], "600 K": [0.045, 0.45, 4.4, 46], "900 K": [0.058, 0.44, 4.4, 43]}, "c": {"300 K": [0.059, 0.58, 5.2, 45], "600 K": [0.055, 0.54, 5.0, 44], "900 K": [0.06, 0.51, 4.8, 41]}}, "undoped_seebeck_coefficient_microvolt_per_K": {"600 K": -311, "900 K": -323}, "undoped_seebeck_coefficient_with_scattering_by_density_of_states_microvolt_per_K": {"600 K": -754, "900 K": -520}, "undoped_seebeck_coefficient_by_axis_microvolt_per_K": {"a": {"600 K": -740, "900 K": -542}, "b": {"600 K": 171, "900 K": -34}, "c": {"600 K": -663, "900 K": -506}}, "undoped_conductivity_over_relaxation_time_1e18_per_ohm_m_s": {"600 K": 0.00072, "900 K": 0.028}, "undoped_conductivity_over_relaxation_time_by_axis_1e18_per_ohm_m_s": {"a": {"600 K": 0.00059, "900 K": 0.025}, "b": {"600 K": 0.00097, "900 K": 0.035}, "c": {"600 K": 0.00061, "900 K": 0.025}}, "undoped_carriers_of_each_sign_per_cm3": {"600 K": 9800000000000000.0, "900 K": 4.5e+17}, "fermi_level_above_the_conduction_band_bottom_eV": {"300 K": [-0.05, 0.01, 0.15, 0.46], "600 K": [-0.17, -0.04, 0.13, 0.45], "900 K": [-0.3, -0.13, 0.09, 0.42]}, "conductivity_mass_in_electron_masses": {"300 K": [0.51, 0.52, 0.57, 0.6], "600 K": [0.54, 0.55, 0.58, 0.62], "900 K": [0.57, 0.58, 0.6, 0.66]}, "seebeck_mass_in_electron_masses": {"300 K": [0.49, 0.49, 0.53, 1.6], "600 K": [0.53, 0.54, 0.61, 1.5], "900 K": [0.66, 0.67, 0.77, 1.4]}, "highest_power_factor_over_relaxation_time_1e10_W_per_m_K2_s": {"300 K": 10, "600 K": 32, "900 K": 53}, "doping_at_that_power_factor_per_cm3": {"300 K": 1e+21, "600 K": 1e+21, "900 K": 1e+21}, "seebeck_coefficient_at_that_power_factor_microvolt_per_K": {"300 K": -46, "600 K": -84, "900 K": -112}, "with_a_coefficient_of_at_least_100_microvolt_per_K": {"highest_power_factor_over_relaxation_time_1e10_W_per_m_K2_s": {"300 K": 2.8, "600 K": 24}, "doping_at_that_power_factor_per_cm3": {"300 K": 3e+19, "600 K": 5e+20}, "seebeck_coefficient_at_that_power_factor_microvolt_per_K": {"300 K": -128, "600 K": -100}}, "gap_of_these_bands_eV": 0.94}, "structure": {"cell": {"a": 7.199, "b": 7.225, "c": 10.12}, "sites": [["Cu", "4e", 0, 0.25, 0.6223], ["Sn", "4c", 0.25, 0.25, 0.25], ["Ir", "4a", 0, 0, 0], ["S", "8h", 0, 0.0011, 0.7647], ["S", "8i", 0.2207, 0.25, 0.0003]], "relaxed_in": "r²SCAN", "starting_structure": "a calculated one from the Alexandria database"}, "ground_state": {"method": "r²SCAN", "program": "dft", "energy_above_hull_meV_per_atom": 0, "magnetic_order": "none"}, "notes_on_the_results": {"notes": ["The undoped crystal's own electrons and holes change the coefficient by 10 μV/K or more up to 10¹⁸ per cm³ at 900 K, and the second set's often at heavier doping and lower temperature too. Those values hang on the gap, and on giving electrons and holes the same relaxation time. r²SCAN usually makes a gap too narrow. HSE06 gives these bands a gap of 1.54 eV.", "The bands have a gap of 0.94 eV, against a gap of 0.92 eV without spin–orbit coupling.", "Within 0.3 eV of their bottom, the conduction bands have minima at Γ (one valley) and at Γ (one valley, 0.30 eV higher).", "The undoped values hang on the gap, and the coefficient above all on the assumption that electrons and holes have the same relaxation time. At 600 K they hold only for a perfect crystal, since a real one's defects can outnumber so few carriers. At 300 K the gap is too wide for the sums to give them.", "The highest power factor is sought among the dopings of 10¹⁷ to 10²¹ per cm³ that give the coefficient the carriers' own sign, and leave the Fermi level within 0.5 eV of the gap. At 300, 600 and 900 K it is still rising at one of those limits. At 300 and 600 K its coefficient is under 100 μV/K in size, so the carriers' own conduction of heat would leave a poor thermoelectric."]}, "run_times": {"this_property": ["r²SCAN+SOC single point with band energies, 3 runs (14 atoms, 4×4×4 k-mesh): from 20 s (bands at 30 k-points) to 36 s (bands at 89 k-points) on 16 vCPUs (AMD EPYC), summing to 87 s.", "BoltzTraP2, band interpolation and Boltzmann transport (14 atoms, 12 bands, 162 irreducible k-points): 8 s on 4 vCPUs (Intel Xeon).", "BoltzTraP2, band interpolation and search for valleys (14 atoms, 12 bands, 162 irreducible k-points): 3 s on 4 vCPUs (Intel Xeon).", "Together these used 24 vCPU-minutes."]}}